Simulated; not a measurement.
{"formula": "MgCdSe2", "space_group": "R3m", "property": "point defect", "of": {"defect": "In on Cd's site"}, "method": {"name": "HSE06 supercell at one k-point, with the atoms held where r²SCAN+rVV10 left them after a search in PBEsol, and corrected for its size", "program": "VASP 6.6.1, with our DFT code for the band gap and the permittivities, and pydefect 0.10.1 for the correction"}, "notes": ["Charges from +1 to −1 were calculated, in a supercell of 48 atoms whose images lie 11.3 Å apart. There, at one mean-value k-point, away from Γ, VASP relaxed twelve defect structures with PBEsol, and then, with r²SCAN+rVV10, the best at each charge that the defect held. A relaxation stops, often at its first step in the second functional, once it is predicted to gain under 4 meV more in the first or 8 meV in the second, and that gain is counted. One that runs out of steps may have up to 50 meV left. The size correction (after Kumagai and Oba) uses a static permittivity of 7.9 to 8.1 by axis.", "Only the nearest neighbours are listed, so longer bonds may be left out.", "A shallow level's depth isn't the hybrid's own, since the model takes its mass and permittivity from the study in r²SCAN.", "The remaining notes are on the crystal's structure and ground state.", "The gap in r²SCAN+rVV10 is typically 20 to 30% too narrow, by our tests."], "caution": "Some of these results are doubtful; see the notes after them.", "values": {"host_band_gap_eV": 2.31, "stable_charges": [1, 0], "further_charges_may_be_stable": true, "transition_levels": [{"charges": "+1/0", "above_valence_band_eV": 2.27, "below_conduction_band_eV": 0.04, "kind": "shallow donor"}]}, "structure": {"cell": {"a": 4.256, "c": 20.802}, "sites": [["Mg", "3a", 0, 0, 0], ["Cd", "3a", 0, 0, 0.4979], ["Se", "3a", 0, 0, 0.3709], ["Se", "3a", 0, 0, 0.8768]], "relaxed_in": "r²SCAN+rVV10", "starting_structure": "a calculated one from the Alexandria database"}, "ground_state": {"method": "r²SCAN+rVV10", "program": "our DFT code", "energy_above_hull_meV_per_atom": 15, "magnetic_order": "none"}, "notes_on_the_results": {"notes": ["VASP then ran HSE06 on four of the defect's structures and on the perfect cell, with the atoms held. Those are the states that were stable in r²SCAN or might become so, and the hybrid hasn't tested any other charge. The valence-band top is the perfect cell's highest level, moved by r²SCAN's step from its k-point to the true top, and the gap of 2.3 eV is HSE06's by our DFT code.", "As the Fermi level rises through the gap, the defect's charge goes from +1 to 0. (+1/0) is shallow: no deeper state of its electron was found, and a hydrogen-like model with a calculated band mass of 0.16 free-electron masses binds it by roughly 0.035 eV. No negative state was found to be stable in the gap (but no starting structure put a second electron into the first one's distortion).", "Counting from the valence-band top, the study from r²SCAN+rVV10's energies, in the same gap, has (+1/0) at 2.20 eV. That study's energy at a charge of 0 isn't plain r²SCAN's, whose self-interaction tends to spread a carrier. The trapped electron's energy is taken from its orbital, as calculated in the same structure without that carrier. Not all of that study's levels are settled.", "At a charge of +1, it has 4 Se at 2.58 to 2.60 Å, where Cd had 4 Se at 2.64 Å.", "Another form of this crystal is 1 meV per atom lower, so this one may be unstable to a distortion that this supercell can't hold."], "on_the_method": {"known_error": "Twenty donors' levels were 0.13 eV from measured ones on average, but the eight deeper than 0.1 eV were 0.3 off and the worst 1.2."}}, "run_times": {"this_property": ["Our DFT code, r²SCAN single point, 2 runs (4 atoms): 6 s (108 k-points) and 9 s (392 k-points) on 4 vCPUs (AMD EPYC).", "Our DFT code, r²SCAN single point with band energies, 3 runs (4 atoms): from 6 s (108 k-points, bands at 3 k-points) to 9 s (108 k-points, bands at 68 k-points) on 4 vCPUs, summing to 21 s.", "Our DFT code, HSE06 single point (4 atoms, 108 k-points): 11 s on 16 vCPUs (Intel Xeon).", "Our DFT code, r²SCAN DFPT Γ-point phonons, permittivity and Born charges with their ground state (4 atoms, 196 k-points, further k-points of its own for the field's response): 69 s on 4 vCPUs (Intel Xeon).", "pydefect, finite-size charge corrections, 18 runs: 1 to 3 s each on 4 vCPUs, summing to 32 s.", "Its runs, timed or not, include those on the perfect crystal, and the semilocal search for the defect's structures."]}}